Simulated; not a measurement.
{"formula": "Mg3N2", "space_group": "Ia-3", "property": "point defect", "of": {"defect": "interstitial Mg"}, "method": {"name": "r²SCAN supercell at one k-point, searched from several starting structures in PBEsol, corrected for its size, and set against HSE06's band edges", "program": "VASP 6.6.1, with our DFT code for the band edges and the permittivity, and pydefect 0.10.1 for the correction", "known_error": "This sort of defect wasn't checked systematically, but donors' levels deeper than 0.1 eV were 0.4 eV from measured ones on average, and anion vacancies' 0.6 eV; formation energies were 0.5 eV off for Schottky and Frenkel pairs, nearly all in halides, and a like calculation of neutral oxygen vacancies was 0.8 eV off."}, "notes": ["Charges from +2 to 0 were calculated, in a supercell of 80 atoms whose images lie 9.9 Å apart. There, at one mean-value k-point, away from Γ, VASP relaxed seven defect structures with PBEsol, and then, with r²SCAN, the best at each charge that the defect held. A relaxation stops, often at its first step in the second functional, once it is predicted to gain under 4 meV more in the first or 8 meV in the second, and that gain is counted. One that runs out of steps may have up to 50 meV left. The size correction (after Kumagai and Oba) uses a static permittivity of 9.7.", "Aligned by the mean electrostatic potential, HSE06's valence-band top lies 0.60 eV below r²SCAN's, and its conduction-band bottom 0.06 eV below r²SCAN's, whose gap is 2.21 eV with the supercell's settings. Unless it is said below, a deep level stays put while those edges move, so its depth changes by that edge's shift.", "Only its likeliest places were calculated, so a lower one may have been missed. Only the nearest neighbours are listed, so longer bonds may be left out. HSE06 often makes so wide a gap too narrow, by a few tenths of an eV or, in the widest, by over 2 eV, so levels may lie further from one edge or both than is given, and one just inside the true gap may be missed. The edges' error also passes into the formation energies of charged states, and of those with a shallow or localised carrier.", "The remaining notes are on the crystal's structure and ground state.", "The gap in r²SCAN is typically 20 to 30% too narrow, by our tests."], "caution": "Some of these results are doubtful; see the notes after them.", "values": {"host_band_gap_eV": 2.75, "stable_charges": [2, 1, 0], "further_charges_may_be_stable": true, "transition_levels": [{"charges": "+2/+1", "above_valence_band_eV": 2.62, "below_conduction_band_eV": 0.13, "kind": "shallow donor"}, {"charges": "+1/0", "above_valence_band_eV": 2.72, "below_conduction_band_eV": 0.03, "kind": "shallow donor"}], "formation_energy_with_fermi_level_at_valence_band_top_eV": {"+2": -2.35, "+1": 0.27, "0": 2.99}, "formation_energy_with_fermi_level_in_mid_gap_eV": 0.4, "growth_for_these_energies": {"favours_the_defect": "most", "chemical_potentials_from_elements_at_0_K_eV": {"Mg": 0.0}, "in_equilibrium_with": ["elemental Mg"]}, "opposite_growth": {"chemical_potentials_from_elements_at_0_K_eV": {"Mg": -0.85}, "in_equilibrium_with": ["N₂ gas at 1000 K and 1 bar"], "adds_to_formation_energy_eV": 0.85}}, "structure": {"cell": {"a": 9.932}, "sites": [["Mg", "48e", 0.0978, 0.139, 0.6323], ["N", "8a", 0, 0, 0], ["N", "24d", 0.2808, 0, 0.25]], "relaxed_in": "r²SCAN", "starting_structure": "a calculated one from the Materials Project"}, "ground_state": {"method": "r²SCAN", "program": "our DFT code", "energy_above_hull_meV_per_atom": 0, "magnetic_order": "none"}, "notes_on_the_results": {"notes": ["The level (+2/+1) is shallow: no deeper state of its electron was found by a search that began in PBEsol, and a hydrogen-like model with a calculated band mass of 0.22 free-electron masses binds it by roughly 0.13 eV. The level (+1/0) is shallow: no deeper state of its electron was found by a search that began in PBEsol, and a hydrogen-like model with a calculated band mass of 0.22 free-electron masses binds it by roughly 0.032 eV.", "At a charge of +2, it has 4 N at 2.09 to 2.16 Å and 6 Mg at 2.50 to 2.54 Å.", "No run was made at a negative charge, since the search stops where PBEsol shows no level of the defect's own for more electrons, so such a state isn't ruled out.", "N₂ is taken as no richer than at 1000 K and 1 bar, and all else is at 0 K. With the Fermi level less than 1.18 eV above the valence-band top its energy is below zero, so it would form until it had pushed the Fermi level back."]}, "run_times": {"this_property": ["Our DFT code, r²SCAN single point (40 atoms, 3×3×3 k-mesh): 6 s on 4 vCPUs (Intel Xeon).", "Our DFT code, HSE06 single point with band energies (40 atoms, 3×3×3 k-mesh, bands at 1 k-point): 51 s on 16 vCPUs (AMD EPYC).", "Our DFT code, r²SCAN single point with band energies (40 atoms, 32 k-points, bands at 4 k-points): 11 s on 4 vCPUs (Intel Xeon).", "Our DFT code, r²SCAN DFPT Γ-point phonons, permittivity and Born charges with their ground state (40 atoms, 32 k-points, 32-point k-mesh for the density and further k-points of its own for the field's response): 98 s on 16 vCPUs (AMD EPYC).", "pydefect, finite-size charge corrections, 5 runs: 2 s each on 4 vCPUs, summing to 10 s.", "Its runs, timed or not, include those on the perfect crystal, and any on an element, but not those behind its hull of competing phases."]}}